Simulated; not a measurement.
{"step": "CH3I* → CH3* + I*", "face": "NiSi(111)", "about": "Part of a network of reactions for the thermal atomic layer deposition of NiSi on itself. The slab was cut from the crystal at rev-vdW-DF2's lattice (a = 5.156, b = 3.364, c = 5.600 Å), and is 8.2 Å thick, with its lowest 57% of atoms held and Ni and Si outermost. In rev-vdW-DF2 it had the lowest surface energy, by only 1 to 3%, of 39 endings of 9 low-index faces that aren't polar, each in its smallest cell, at chemical potentials midway between those of the film's equilibria with its two neighbouring solids. In rev-vdW-DF2's tests of this slab with Cl, CO and an adatom, a finer k-mesh than the energies' moved an energy of adsorption by up to 0.01 eV (0.8%), a wider cell (where the site was the same) by 0.009 eV (0.7%), and more held layers by 0.03 eV (2.3%), where the percentages are of those energies' mean size.", "method": "Plane-wave PAW DFT in our DFT code. rev-vdW-DF2 made the structures and vibrations, from starts that learned potentials proposed, and r²SCAN+rVV10, optB88-vdW and RPBE are single points on those structures. optB88-vdW is close kin to rev-vdW-DF2, so their agreement shows little, and RPBE has no dispersion, so it binds large fragments too weakly. A star marks what is adsorbed. Each fragment is alone in its cell on a clean face, where a film that grows is crowded and rough. Energies are electronic, with no zero-point energy unless they say so. The slab is Ni42Si48, with its lowest 51 atoms held, in a cell of 1.16 nm² by 25 Å, with a dipole correction. Its k-mesh is 2×2 shifted for structures and 3×3 shifted for energies, which are extrapolated from a Gaussian smearing of 0.2 eV. Each energy had a search for lower electronic states. rev-vdW-DF2's also tested for a magnet, and the other methods have spin only where it found one. Wavenumbers are with the slab held still, so by the reduced mass the stretch of a bond to one of its atoms is too low, by up to about half where that atom is much the lighter. Reactants and products are each at their lowest found, and apart, from runs that aren't among those timed here. Free molecules and solids were relaxed in rev-vdW-DF2 too, in cells and meshes of their own, and each method has one cutoff for them and the slab. Atoms count as bonded within 1.22 times the sum of their covalent radii plus 0.1 Å, and hollows of different stacking aren't told apart.", "search": "The learned potential PET-MAD began 18 scans and 40 guesses with the bonds half made, and refined the lowest, which it also tried at 24 other places. Another learned potential climbed from 32 copies of the lowest tops. DFT tried 3 of the lowest paths, and a lower one may exist. Moves between sites and conformers are taken to be faster than the step. One calculator jumped between all these structures, which is the likely cause of any warning on its trajectory's energy.", "known_errors": ["Against 15 barriers of small molecules on Ru, Rh, Ir and NiAl, derived from measurements (three are those of functionals that match molecular beams, one of them RPBE), the mean absolute error was 0.41 eV (46% of the mean size) in rev-vdW-DF2, 0.50 (55%) in r²SCAN+rVV10, 0.35 (39%) in optB88-vdW and 0.16 (18%) in RPBE. On average rev-vdW-DF2 put the 7 from the gas 0.56 eV (77%) too low, the 5 splittings on the surface 0.29 eV (31%) too low and the 3 recombinations 0.28 eV (22%) too high. In rev-vdW-DF2, 29 differences between them of over 0.2 eV (0.87 on average) were 58% off, and 86% had the right sign. So rev-vdW-DF2 missed our pass mark (0.2 eV and 25%, with differences under 50% off and 85% right in sign). RPBE met it. Trends between faces are barely tested. No measured case had a halogen, a precursor or a large ligand, or was on Mo or a silicide.", "A random 162 steps were searched again on PET-MAD alone, about three times as hard and from another seed. In rev-vdW-DF2 its top was over 0.1 eV lower (about 14% of a typical barrier) in 24, and that much higher in 11. Only 10 of the lower ones were converged saddles that lead to the products, and those were at most 0.5 eV lower.", "As a test of the program alone, VASP made r²SCAN+rVV10 single points on the same structures for 1099 steps of smaller fragments without spin. Its barriers differed from our DFT code's by a mean 0.004 eV (0.6% of their mean size), and by at most 0.03."], "outcome": "The top is a saddle that was converged on DFT's forces, with a negative curvature along its mode. DFT relaxations from its two sides gave the structures before and after it. Those could stop at 0.05 eV/Å, so either may be a shelf and no true minimum.", "top_above_the_reactants_eV": {"rev-vdW-DF2": 0.62, "r²SCAN+rVV10": 0.65, "optB88-vdW": 0.61, "RPBE": 0.76, "range": "0.15 eV, 23% of their mean size (0.04 eV without RPBE)"}, "top_above_the_free_molecule_eV": {"rev-vdW-DF2": 0.0, "r²SCAN+rVV10": -0.05, "optB88-vdW": -0.03, "RPBE": 0.72, "range": "0.77 eV, 385% of their mean size (0.05 eV without RPBE)", "signs": "differ, but only by RPBE's"}, "reaction_energy_eV": {"rev-vdW-DF2": -2.17, "r²SCAN+rVV10": -2.43, "optB88-vdW": -2.19, "RPBE": -2.12, "range": "0.31 eV, 14% of their mean size (0.26 eV without RPBE)", "signs": "agree"}, "rates": {"about": "By transition-state theory, at kT/h over the highest in free energy of the top and the two sides, with no tunnelling, diffusion or count of equivalent paths. Where two fragments meet, a constant is per site, and is to be multiplied by both coverages. The adsorbate's atoms vibrate harmonically on a rigid slab, with imaginary modes and those under 50 cm⁻¹ raised to that, which understates the entropy of what is loosely bound.", "°C": [200, 300, 400], "forward": {"rev-vdW-DF2_zero_point_change_to_the_top_eV": -0.05, "rev-vdW-DF2_prefactor_over_the_top_at_300_°C_per_s": "1.4e+12", "log10_rate_constant_per_s": {"rev-vdW-DF2": [6.0, 7.1, 7.9], "r²SCAN+rVV10": [5.7, 6.9, 7.7], "optB88-vdW": [6.1, 7.2, 8.0], "RPBE": [4.5, 5.9, 6.9], "range": [1.6, 1.3, 1.1], "range_without_RPBE": [0.4, 0.3, 0.3]}}, "backward": {"rev-vdW-DF2_zero_point_change_to_the_top_eV": -0.04, "rev-vdW-DF2_prefactor_over_the_top_at_300_°C_per_s": "6.6e+12", "log10_rate_constant_per_s": {"rev-vdW-DF2": [-16.6, -11.4, -7.8], "r²SCAN+rVV10": [-19.6, -13.9, -9.9], "optB88-vdW": [-16.8, -11.6, -7.9], "RPBE": [-17.6, -12.2, -8.5], "range": [3.0, 2.5, 2.1], "range_without_RPBE": [3.0, 2.5, 2.1]}}, "from_the_gas": {"about": "Of an ideal gas that is trapped at every collision, and then either leaves or takes this step, on 15 sites a nm².", "collisions_per_site_and_s_at_10_Pa": [6800.0, 6200.0, 5700.0], "log10_chance_per_collision": {"rev-vdW-DF2": [-2.9, -2.8, -2.7], "r²SCAN+rVV10": [-2.4, -2.3, -2.3], "optB88-vdW": [-2.6, -2.5, -2.5], "RPBE": [-10.6, -9.2, -8.1], "range": [8.2, 6.9, 5.8], "range_without_RPBE": [0.5, 0.5, 0.4]}}}, "in_rev-vdW-DF2": {"apart": {"CH3I*": "I to 1 Si", "CH3*": "C to 1 Si", "I*": "I to 1 Si"}, "along_the_path": {"before": {"eV_against_the_top_on_the_structures_mesh": -0.63, "parting_C1–I5_Å": 2.17, "bonded": "I to 1 Si"}, "top": {"eV_against_the_top_on_the_structures_mesh": 0.0, "parting_C1–I5_Å": 2.66, "bonded": "I to 1 Si"}, "after": {"eV_against_the_top_on_the_structures_mesh": -2.31, "parting_C1–I5_Å": 3.9, "bonded": "C to 1 Si; I to 1 Si"}}, "at_the_top": {"bonds_to_the_slab_Å": {"I5–Si(s)": [2.61]}, "own_bonds_Å": {"C1–H2": 1.08, "C1–H3": 1.08, "C1–H4": 1.09}, "bader_charge_e": -0.18, "bader_charges_e": {"C1": -0.17, "H2": 0.08, "H3": 0.07, "H4": 0.07, "I5": -0.22}, "work_function_eV": {"clean": 4.92, "with_it": 4.51}, "largest_move_of_a_slab_atom_Å": 0.07, "wavenumbers_cm-1": "363i 34 45 89 103 157 225 632 750 783 1332 1369 3007 3169 3231", "structure_Å": "C1 0.00 0.00 2.39; H2 1.04 -0.14 2.11; H3 -0.80 -0.11 1.66; H4 -0.22 0.53 3.31; I5 -0.08 -2.66 2.48; Si(s) 0.47 -2.50 -0.06"}}, "notes": ["No barrier was sought between the gas and its adsorbed state."], "run_times": ["a search for a fragment's poses with the learned potential PET-MAD (95 atoms): 241 s on 16 vCPUs (AMD EPYC).", "a search for a step's saddles with the learned potential PET-MAD (95 atoms): 631 s on 16 vCPUs (AMD EPYC).", "rev-vdW-DF2 search for a saddle and its ends in our DFT code, with the learned potential PET-MAD choosing the steps, 2 runs (95 atoms): 332 to 992 s each on 16 vCPUs (AMD EPYC, Intel Xeon).", "rev-vdW-DF2 relaxation of a slab in our DFT code (90 atoms): 40 s on 16 vCPUs (AMD EPYC).", "rev-vdW-DF2 single point on a slab in our DFT code, with a search for lower electronic states, 3 runs (90 to 95 atoms): 27 to 358 s each on 16 vCPUs (AMD EPYC).", "r²SCAN+rVV10 single point on a slab in our DFT code, with a search for lower electronic states, 2 runs (90 to 95 atoms): 126 to 159 s each on 16 vCPUs (AMD EPYC).", "optB88-vdW single point on a slab in our DFT code, with a search for lower electronic states, 2 runs (90 to 95 atoms): 44 to 184 s each on 16 vCPUs (AMD EPYC, Intel Xeon).", "RPBE single point on a slab in our DFT code, with a search for lower electronic states, 2 runs (90 to 95 atoms): 29 to 40 s each on 16 vCPUs (AMD EPYC).", "searches for saddles and their ends with a learned potential, and not DFT (95 atoms): 24 s on one shared H100.", "rev-vdW-DF2 force constants of an adsorbate by finite differences in our DFT code (95 atoms): 549 s on 16 vCPUs (AMD EPYC)."]}